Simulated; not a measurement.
{"fragment": "AlH3(N(CH3)3)", "formula": "AlC3H12N", "covered_by": "N(CH3)2*, 5 in the cell, or 3.7 a nm²", "face": "γ-TiAl(110)", "about": "Part of a network of reactions for the thermal atomic layer deposition of TiAl on itself. The slab was cut from the crystal at rev-vdW-DF2's lattice (a = 2.808, c = 4.064 Å), and is 8.4 Å thick, with its lowest 57% of atoms held and Al outermost. Its indices are those of the usual four-atom cell, whose a is √2 times that one. In rev-vdW-DF2 it had the lowest surface energy, by only 1 to 3%, of 8 endings of 5 low-index faces that aren't polar, each in its smallest cell, at chemical potentials midway between those of the film's equilibria with its two neighbouring solids. In rev-vdW-DF2's tests of this slab with Cl, CO and an adatom, a finer k-mesh than the energies' moved an energy of adsorption by up to 0.02 eV (1.3%), a wider cell (where the site was the same) by 0.02 eV (1.4%), and more held layers by 0.09 eV (6.0%), where the percentages are of those energies' mean size. The film is taken to be this form of the crystal, though it may grow in another, or be amorphous. The clean slab has no moment in rev-vdW-DF2, but r²SCAN+rVV10 has a magnetic state that is 5 meV an atom lower, which isn't used.", "method": "Plane-wave PAW DFT in our DFT code. rev-vdW-DF2 made the structures and vibrations, from starts that learned potentials proposed, and r²SCAN+rVV10, optB88-vdW and RPBE are single points on those structures. optB88-vdW is close kin to rev-vdW-DF2, so their agreement shows little. RPBE has no dispersion, so it binds large fragments too weakly, to the slab and to each other. A star marks what is adsorbed. Energies are electronic, with no zero-point energy unless they say so. PET-MAD ran with D3 dispersion. The slab is Al48Ti36, with its lowest 48 atoms held, in a cell of 1.37 nm² by 30 Å, with a dipole correction. Its k-mesh is 2×2 shifted for structures and 3×3 for energies, which are extrapolated from a Gaussian smearing of 0.2 eV. Each energy had a search for lower electronic states. rev-vdW-DF2's also tested for a magnet, and the other methods have spin only where it found one. In a bond or a structure the slab's atoms are marked (s) and the layer's (l), and z is from the slab's highest atom under the layer alone. Atoms count as bonded within 1.22 times the sum of their covalent radii plus 0.1 Å, and hollows of different stacking aren't told apart. Wavenumbers are with the slab held still, so by the reduced mass the stretch of a bond to one of its atoms is too low, by up to about half where that atom is much the lighter. The layer is held still too, so the stretch of a heavy atom's bond to one of its light atoms can be several times too low. The layer's copies are spectators, and whatever the equation names is added to them. Every structure has that same count, which stay whole on the slab but are arranged anew, and its energy is taken against the layer alone, as its own search arranged it, which needn't be the lowest way. What is added can squeeze the spectators into the rest of a small cell, which can cost more than on a wide face at this coverage. Only a metal atom that is added, bare or in a complex, may bond to spectators, and not if one of its ligands is their like. Any other bond to one counts as another species, and so as another step. Whether such a layer would form, or last at a process's temperature, isn't tested here.", "the_layer_alone_in_rev-vdW-DF2": {"copies_by_their_bonds": {"N to 2 Al": 4, "N to 1 Al": 1}}, "known_errors": ["Against 9 binding energies of H, O and small molecules on Ru, Rh and Ir, derived from measurements, the mean absolute error was 0.33 eV (29% of the mean size) in rev-vdW-DF2, 0.49 (43%) in r²SCAN+rVV10, 0.33 (29%) in optB88-vdW and 0.29 (25%) in RPBE. In rev-vdW-DF2, all of them were too strong. RPBE's error is mostly that of NH₃ and two alkanes, which it binds too weakly or not at all. In rev-vdW-DF2, 7 differences between them of over 0.2 eV (0.61 on average) were 25% off, and 100% had the right sign. So rev-vdW-DF2 missed our pass mark (0.2 eV and 25%, with differences under 50% off and 85% right in sign). Trends between faces are barely tested. No measured case had a halogen, a precursor or a large ligand, or was on Mo or a compound.", "In all 26 whole reactions that were checked against tabulated enthalpies (of metal halides, carbonyls and RuO₄), all four methods put the way from the gaseous precursor to the film too far uphill, by a mean 1.6 to 1.9 eV a molecule (47% to 57% of the mean size). Their spread doesn't show this error, and how it's shared among the steps is unknown.", "That check is of clean faces. Among spectators only two values were checked, water's binding among O on Ru and CO's barrier to burning among O on Rh (with 0.44 of a layer, against the measured 0.5), and the mean absolute error was 0.18 eV (20% of the mean size) in rev-vdW-DF2, 0.33 (37%) in r²SCAN+rVV10, 0.18 (21%) in optB88-vdW and 0.27 (30%) in RPBE. These are too few for a pass.", "A lower arrangement may exist. A fragment that is no step's reactant has seldom had such a start.", "Of 161 random states and tops on covered faces, a search twice as long from another seed found one lower by over 0.1 eV for 29 (18%), by 1.12 eV at most, and only a higher one for 25. It found one for 1 of the 2 that had none.", "In 14 random cases with no spin in the narrower cells, VASP's r²SCAN+rVV10 gave the saddles' heights over their two ends within 0.008 eV of this program's on average (1.0% of their mean size), and 0.04 eV at worst."], "search": "The learned potential PET-MAD relaxed 56 starts, and then 32 changes to the lowest. The starts brought the free molecule down onto the layer or into a hole in it, or took its poses from the clean face, so a lower form may lie behind a barrier. One more lay on top of the layer, with its bonds held until DFT took over. Some were set aside, as it broke up (4 starts); one of the slab's atoms left its site (1 start); a spectator broke up (1 start). Another learned potential relaxed the lowest again. DFT relaxed 8 of the proposed structures. The given state is from one that was taken from the path of a step.", "reaction": "AlH3(N(CH3)3)(g) → AlH3(N(CH3)3)*", "its_energy_eV": {"covered": {"rev-vdW-DF2": -1.3, "r²SCAN+rVV10": -1.6, "optB88-vdW": -1.3, "RPBE": 0.27, "range": "1.87 eV, 167% of their mean size (0.30 eV without RPBE)", "signs": "differ, but only by RPBE's"}, "clean": {"rev-vdW-DF2": -1.9, "r²SCAN+rVV10": -2.16, "optB88-vdW": -1.82, "RPBE": -1.03}}, "rise_from_the_clean_face_eV": {"rev-vdW-DF2": 0.6, "r²SCAN+rVV10": 0.56, "optB88-vdW": 0.52, "RPBE": 1.3, "range": "0.78 eV, 105% of their mean size (0.08 eV without RPBE)", "signs": "agree"}, "entrance": "PET-MAD pressed the molecule through the layer onto the slab and lifted it off in several ways, and DFT relaxed only the highest point of the lowest one or two, with the height of its centre held and springs that keep its bonds from stretching far, which can raise it. A point whose layer then moved by over 0.8 Å is passed over, so the easiest way in may be lower. It lay 5.0 Å from the slab, and at -0.27 eV against the free molecule in rev-vdW-DF2. So no clear barrier over the gas was seen, but the potential may hide one further in.", "in_rev-vdW-DF2": {"bonded": "Al to 2 Al and 2 Ti; H to 1 Al and 1 Ti; H to 1 Al; H to 1 Ti", "bonded_on_the_clean_face": "Al to 4 Al and 1 Ti; H to 1 Al and 2 Ti; H to 1 Al (×2)", "bonds_to_the_slab_Å": {"Al1–Al(s)": [2.57, 2.7], "Al1–Ti(s)": [2.65, 2.67], "H15–Ti(s)": [1.88], "H15–Al(s)": [2.02], "H16–Al(s)": [1.76], "H17–Ti(s)": [1.89]}, "own_bonds_Å": {"Al1–N6": 2.09, "C2–N6": 1.48, "N6–C7": 1.48, "N6–C11": 1.49, "Al1–H15": 1.94, "Al1–H16": 1.81, "Al1–H17": 1.83}, "bader_charge_e": -1.29, "bader_charges_e": {"Al1": 1.09, "C2": 0.28, "N6": -1.13, "C7": 0.28, "C11": 0.28}, "work_function_eV": {"the_layer_alone": 3.38, "with_it": 2.82}, "wavenumbers_cm-1": "73 91 115 134 142 197 230 252 292 301 308 362 386 416 445 492 551 640 713 804 902 981 984 1038 1060 1080 1084 1209 1224 1229 1230 1278 1345 1384 1387 1419 1425 1425 1434 1443 1450 1461 2913 2920 2931 2994 3008 3024 3044 3049 3070", "to_the_nearest_spectators_Å": ["H13–H(l) 1.96", "H3–H(l) 2.10", "H5–H(l) 2.35"], "structure_Å": "Al1 0.00 0.00 0.83; C2 0.23 -1.34 3.38; H3 -0.82 -1.62 3.19; H4 0.43 -1.39 4.46; H5 0.89 -2.03 2.85; N6 0.44 0.04 2.88; C7 1.85 0.42 3.13; H8 2.05 0.41 4.22; H9 2.52 -0.29 2.63; H10 2.04 1.42 2.73; C11 -0.47 0.96 3.60; H12 -0.22 0.97 4.67; H13 -0.39 1.97 3.19; H14 -1.51 0.61 3.47; H15 -0.42 -1.83 0.34; H16 -1.72 -0.03 1.40; H17 -0.26 1.76 0.38; Ti(s) 0.05 -1.42 -1.43; Ti(s) 0.08 1.37 -1.43; Al(s) 2.43 -0.03 -0.35; Al(s) -2.34 -0.01 -0.24; Al(s) -2.08 -2.82 -0.24; H(l) 1.00 3.29 2.78; H(l) -0.73 -3.69 2.86; H(l) 2.47 -3.69 2.33"}, "doubts": ["Some of these results are doubtful; see the notes after them."], "notes_on_the_results": {"doubts": ["In rev-vdW-DF2 1 of 8 starts of AlH3(N(CH3)3)* didn't stay as they were. The lowest of those became AlH2(N(CH3)3)* + H*, 0.43 eV above the given state, which may be short-lived."]}, "run_times": ["a search for a fragment's layers with the learned potential PET-MAD (192 atoms): 5,707 s on 16 vCPUs (AMD EPYC).", "anneals by molecular dynamics, and relaxations with a learned potential, and not DFT (129 atoms): 104 s on one shared H100.", "relaxations with a learned potential, and not DFT, 2 runs (129 to 146 atoms): 1 to 2 s each on one shared H100.", "rev-vdW-DF2 relaxation of a slab in our DFT code, 13 runs (129 to 146 atoms): 91 to 1,140 s each on 16 vCPUs (AMD EPYC, Intel Xeon).", "rev-vdW-DF2 single point on a slab in our DFT code, with a search for lower electronic states, 5 runs (129 to 146 atoms): 43 to 1,180 s each on 16 vCPUs (AMD EPYC, Intel Xeon).", "a search for a fragment's poses with the learned potential PET-MAD (101 atoms): 606 s on 16 vCPUs (AMD EPYC).", "a search for a fragment's poses among spectators with the learned potential PET-MAD (146 atoms): 2,076 s on 16 vCPUs (AMD EPYC).", "r²SCAN+rVV10 single point on a slab in our DFT code, with a search for lower electronic states, 3 runs (129 to 146 atoms): 207 to 371 s each on 16 vCPUs (AMD EPYC, Intel Xeon).", "optB88-vdW single point on a slab in our DFT code, with a search for lower electronic states, 3 runs (129 to 146 atoms): 66 to 147 s each on 16 vCPUs (AMD EPYC, Intel Xeon).", "RPBE single point on a slab in our DFT code, with a search for lower electronic states, 3 runs (129 to 146 atoms): 57 to 139 s each on 16 vCPUs (AMD EPYC, Intel Xeon).", "rev-vdW-DF2 force constants of an adsorbate by finite differences in our DFT code, 3 runs (146 atoms): 637 to 1,544 s each on 16 vCPUs (AMD EPYC, Intel Xeon).", "rev-vdW-DF2 relaxation with a molecule's height held in our DFT code, with the learned potential PET-MAD choosing the steps (146 atoms): 113 s on 16 vCPUs (AMD EPYC)."]}